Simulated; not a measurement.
{"formula": "CaSbF5", "space_group": "P2_1/c", "property": "infrared spectrum", "method": {"name": "r²SCAN, from the harmonic vibrations at Γ and the Born charges", "program": "dft", "known_error": "In our tests of r²SCAN on 200 measured infrared and Raman lines of 41 crystals, half of the frequencies were within 1.6% and nine in ten within 7%, soft ones worst, but no intensity was compared with a measurement."}, "notes": ["By symmetry, the optical modes are 21Ag + 21Bg, seen in Raman spectra alone; and 20Au + 19Bu, seen in infrared spectra alone.", "Only a few kinds of bond are examined in naming a mode's motion, so it may also stretch others.", "The lines are at their harmonic, transverse frequencies. Stability away from Γ wasn't calculated. Intensities are areas, averaged over directions and for a mole of the formula as it's written. A relative one has the largest as 100, and is null where symmetry forbids the line. Brackets give the direction of the field that is absorbed. Only the main shares of the kinetic energy are given.", "The values leave out spin–orbit coupling.", "The remaining notes are on the crystal's structure and ground state.", "The gap of a halide in r²SCAN is typically 25 to 35% too narrow, by our tests."], "caution": "The crystal's structure or ground state is in some doubt; see the notes after the results.", "structure": {"cell": {"a": 5.989, "b": 10.875, "c": 8.046, "beta": 129.18}, "sites": [["Ca", "4e", -0.0061, 0.0123, 0.2477], ["Sb", "4e", 0.4365, 0.748, 0.6577], ["F", "4e", 0.1459, 0.5989, 0.0607], ["F", "4e", 0.1655, 0.5922, 0.5933], ["F", "4e", 0.1413, 0.7335, 0.3415], ["F", "4e", 0.3889, 0.1156, 0.918], ["F", "4e", 0.4071, 0.1232, 0.4379]], "relaxed_in": "r²SCAN", "starting_structure": "a calculated one from the Alexandria database"}, "values": {"infrared_active_lines": 39, "strongest_line_cm-1": 243, "its_intensity_km_per_mol": 499, "total_intensity_km_per_mol": 2335, "highest_polar_longitudinal_frequency_cm-1": 555, "lines": [{"frequency_cm-1": 45, "symmetry": "Bg", "relative_intensity": null, "raman_active": true, "kinetic_energy": "F 53%, Sb 36%", "motion": "shifts SbF₅ groups"}, {"frequency_cm-1": 63, "symmetry": "Ag", "relative_intensity": null, "raman_active": true, "kinetic_energy": "Sb 57%, F 40%", "motion": "shifts SbF₅ groups"}, {"frequency_cm-1": 67, "symmetry": "Au (∥ b)", "relative_intensity": 0, "raman_active": false, "kinetic_energy": "F 66%, Sb 34%"}, {"frequency_cm-1": 70, "symmetry": "Bg", "relative_intensity": null, "raman_active": true, "kinetic_energy": "F 49%, Ca 28%, Sb 23%"}, {"frequency_cm-1": 72, "symmetry": "Ag", "relative_intensity": null, "raman_active": true, "kinetic_energy": "F 44%, Sb 31%, Ca 25%"}, {"frequency_cm-1": 72, "symmetry": "Au (∥ b)", "relative_intensity": 2, "raman_active": false, "kinetic_energy": "F 94%", "motion": "turns SbF₅ groups"}, {"frequency_cm-1": 81, "symmetry": "Ag", "relative_intensity": null, "raman_active": true, "kinetic_energy": "F 51%, Sb 48%", "motion": "shifts SbF₅ groups"}, {"frequency_cm-1": 83, "symmetry": "Bu (⊥ b)", "relative_intensity": 2, "raman_active": false, "kinetic_energy": "F 94%", "motion": "turns SbF₅ groups"}, {"frequency_cm-1": 85, "symmetry": "Bg", "relative_intensity": null, "raman_active": true, "kinetic_energy": "F 80%, Sb 18%", "motion": "turns SbF₅ groups"}, {"frequency_cm-1": 89, "symmetry": "Au (∥ b)", "relative_intensity": 6, "raman_active": false, "kinetic_energy": "F 50%, Ca 34%, Sb 17%"}, {"frequency_cm-1": 98, "symmetry": "Au (∥ b)", "relative_intensity": 3, "raman_active": false, "kinetic_energy": "F 65%, Sb 24%", "motion": "bends SbF₅ groups"}, {"frequency_cm-1": 99, "symmetry": "Ag", "relative_intensity": null, "raman_active": true, "kinetic_energy": "F 58%, Ca 35%"}, {"frequency_cm-1": 99, "symmetry": "Bu (⊥ b)", "relative_intensity": 2, "raman_active": false, "kinetic_energy": "F 47%, Sb 44%", "motion": "shifts SbF₅ groups"}, {"frequency_cm-1": 109, "symmetry": "Bu (⊥ b)", "relative_intensity": 4, "raman_active": false, "kinetic_energy": "F 70%, Sb 20%"}, {"frequency_cm-1": 109, "symmetry": "Bg", "relative_intensity": null, "raman_active": true, "kinetic_energy": "F 50%, Sb 37%"}, {"frequency_cm-1": 118, "symmetry": "Bg", "relative_intensity": null, "raman_active": true, "kinetic_energy": "F 48%, Sb 47%", "motion": "shifts SbF₅ groups"}, {"frequency_cm-1": 120, "symmetry": "Ag", "relative_intensity": null, "raman_active": true, "kinetic_energy": "F 58%, Sb 36%", "motion": "turns SbF₅ groups"}, {"frequency_cm-1": 128, "symmetry": "Ag", "relative_intensity": null, "raman_active": true, "kinetic_energy": "F 62%, Ca 19%, Sb 19%"}, {"frequency_cm-1": 129, "symmetry": "Bg", "relative_intensity": null, "raman_active": true, "kinetic_energy": "Sb 43%, F 41%, Ca 16%"}, {"frequency_cm-1": 129, "symmetry": "Bu (⊥ b)", "relative_intensity": 0, "raman_active": false, "kinetic_energy": "F 79%"}, {"frequency_cm-1": 132, "symmetry": "Au (∥ b)", "relative_intensity": 0, "raman_active": false, "kinetic_energy": "Sb 60%, F 37%", "motion": "shifts SbF₅ groups"}, {"frequency_cm-1": 140, "symmetry": "Ag", "relative_intensity": null, "raman_active": true, "kinetic_energy": "F 83%"}, {"frequency_cm-1": 149, "symmetry": "Au (∥ b)", "relative_intensity": 33, "raman_active": false, "kinetic_energy": "Ca 76%, F 24%"}, {"frequency_cm-1": 155, "symmetry": "Bu (⊥ b)", "relative_intensity": 0, "raman_active": false, "kinetic_energy": "F 78%", "motion": "turns SbF₅ groups"}, {"frequency_cm-1": 162, "symmetry": "Bu (⊥ b)", "relative_intensity": 2, "raman_active": false, "kinetic_energy": "F 48%, Ca 38%"}, {"frequency_cm-1": 164, "symmetry": "Au (∥ b)", "relative_intensity": 4, "raman_active": false, "kinetic_energy": "F 88%"}, {"frequency_cm-1": 170, "symmetry": "Ag", "relative_intensity": null, "raman_active": true, "kinetic_energy": "F 76%, Sb 23%"}, {"frequency_cm-1": 173, "symmetry": "Bg", "relative_intensity": null, "raman_active": true, "kinetic_energy": "F 92%", "motion": "turns SbF₅ groups"}, {"frequency_cm-1": 178, "symmetry": "Au (∥ b)", "relative_intensity": 18, "raman_active": false, "kinetic_energy": "F 57%, Ca 40%"}, {"frequency_cm-1": 180, "symmetry": "Ag", "relative_intensity": null, "raman_active": true, "kinetic_energy": "F 74%, Ca 24%", "motion": "bends SbF₅ groups"}, {"frequency_cm-1": 188, "symmetry": "Bu (⊥ b)", "relative_intensity": 11, "raman_active": false, "kinetic_energy": "F 70%, Ca 25%", "motion": "bends SbF₅ groups"}, {"frequency_cm-1": 194, "symmetry": "Bg", "relative_intensity": null, "raman_active": true, "kinetic_energy": "Ca 50%, F 40%"}, {"frequency_cm-1": 198, "symmetry": "Bu (⊥ b)", "relative_intensity": 13, "raman_active": false, "kinetic_energy": "F 62%, Ca 32%"}, {"frequency_cm-1": 199, "symmetry": "Ag", "relative_intensity": null, "raman_active": true, "kinetic_energy": "F 70%, Ca 29%", "motion": "bends SbF₅ groups"}, {"frequency_cm-1": 205, "symmetry": "Au (∥ b)", "relative_intensity": 17, "raman_active": false, "kinetic_energy": "F 49%, Ca 43%"}, {"frequency_cm-1": 213, "symmetry": "Bu (⊥ b)", "relative_intensity": 11, "raman_active": false, "kinetic_energy": "Ca 46%, F 41%"}, {"frequency_cm-1": 217, "symmetry": "Bg", "relative_intensity": null, "raman_active": true, "kinetic_energy": "F 75%, Ca 19%", "motion": "bends SbF₅ groups"}, {"frequency_cm-1": 217, "symmetry": "Au (∥ b)", "relative_intensity": 0, "raman_active": false, "kinetic_energy": "F 92%", "motion": "bends SbF₅ groups"}, {"frequency_cm-1": 225, "symmetry": "Bu (⊥ b)", "relative_intensity": 0, "raman_active": false, "kinetic_energy": "F 89%", "motion": "bends SbF₅ groups"}, {"frequency_cm-1": 228, "symmetry": "Bg", "relative_intensity": null, "raman_active": true, "kinetic_energy": "F 64%, Ca 35%", "motion": "bends SbF₅ groups"}, {"frequency_cm-1": 236, "symmetry": "Ag", "relative_intensity": null, "raman_active": true, "kinetic_energy": "F 82%", "motion": "bends SbF₅ groups"}, {"frequency_cm-1": 237, "symmetry": "Bg", "relative_intensity": null, "raman_active": true, "kinetic_energy": "F 52%, Ca 47%"}, {"frequency_cm-1": 241, "symmetry": "Ag", "relative_intensity": null, "raman_active": true, "kinetic_energy": "Ca 71%, F 26%"}, {"frequency_cm-1": 242, "symmetry": "Au (∥ b)", "relative_intensity": 18, "raman_active": false, "kinetic_energy": "F 80%, Ca 19%"}, {"frequency_cm-1": 243, "symmetry": "Bg", "relative_intensity": null, "raman_active": true, "kinetic_energy": "F 78%, Ca 15%", "motion": "bends SbF₅ groups"}, {"frequency_cm-1": 243, "symmetry": "Bu (⊥ b)", "relative_intensity": 100, "raman_active": false, "kinetic_energy": "F 77%, Sb 15%"}, {"frequency_cm-1": 251, "symmetry": "Bu (⊥ b)", "relative_intensity": 1, "raman_active": false, "kinetic_energy": "F 78%, Sb 22%", "motion": "stretches Sb–F antisymmetrically"}, {"frequency_cm-1": 254, "symmetry": "Au (∥ b)", "relative_intensity": 40, "raman_active": false, "kinetic_energy": "F 78%, Sb 17%"}, {"frequency_cm-1": 262, "symmetry": "Bg", "relative_intensity": null, "raman_active": true, "kinetic_energy": "F 94%", "motion": "bends SbF₅ groups"}, {"frequency_cm-1": 273, "symmetry": "Ag", "relative_intensity": null, "raman_active": true, "kinetic_energy": "F 82%, Sb 18%", "motion": "bends SbF₅ groups"}, {"frequency_cm-1": 275, "symmetry": "Au (∥ b)", "relative_intensity": 0, "raman_active": false, "kinetic_energy": "F 73%, Sb 26%"}, {"frequency_cm-1": 281, "symmetry": "Bu (⊥ b)", "relative_intensity": 34, "raman_active": false, "kinetic_energy": "F 79%", "motion": "bends SbF₅ groups"}, {"frequency_cm-1": 288, "symmetry": "Ag", "relative_intensity": null, "raman_active": true, "kinetic_energy": "F 51%, Ca 48%"}, {"frequency_cm-1": 297, "symmetry": "Bu (⊥ b)", "relative_intensity": 36, "raman_active": false, "kinetic_energy": "F 51%, Ca 34%"}, {"frequency_cm-1": 298, "symmetry": "Au (∥ b)", "relative_intensity": 3, "raman_active": false, "kinetic_energy": "F 54%, Ca 32%"}, {"frequency_cm-1": 305, "symmetry": "Ag", "relative_intensity": null, "raman_active": true, "kinetic_energy": "F 90%", "motion": "bends SbF₅ groups"}, {"frequency_cm-1": 313, "symmetry": "Bg", "relative_intensity": null, "raman_active": true, "kinetic_energy": "F 77%", "motion": "bends SbF₅ groups"}, {"frequency_cm-1": 325, "symmetry": "Au (∥ b)", "relative_intensity": 0, "raman_active": false, "kinetic_energy": "F 97%", "motion": "bends SbF₅ groups"}, {"frequency_cm-1": 336, "symmetry": "Au (∥ b)", "relative_intensity": 0, "raman_active": false, "kinetic_energy": "F 88%", "motion": "bends SbF₅ groups"}, {"frequency_cm-1": 341, "symmetry": "Bg", "relative_intensity": null, "raman_active": true, "kinetic_energy": "F 80%", "motion": "bends SbF₅ groups"}, {"frequency_cm-1": 345, "symmetry": "Bg", "relative_intensity": null, "raman_active": true, "kinetic_energy": "F 69%, Ca 21%", "motion": "bends SbF₅ groups"}, {"frequency_cm-1": 347, "symmetry": "Bu (⊥ b)", "relative_intensity": 23, "raman_active": false, "kinetic_energy": "F 95%", "motion": "bends SbF₅ groups"}, {"frequency_cm-1": 350, "symmetry": "Ag", "relative_intensity": null, "raman_active": true, "kinetic_energy": "F 71%, Sb 15%"}, {"frequency_cm-1": 357, "symmetry": "Au (∥ b)", "relative_intensity": 2, "raman_active": false, "kinetic_energy": "F 93%", "motion": "bends SbF₅ groups"}, {"frequency_cm-1": 368, "symmetry": "Bu (⊥ b)", "relative_intensity": 7, "raman_active": false, "kinetic_energy": "F 98%", "motion": "stretches Sb–F antisymmetrically"}, {"frequency_cm-1": 376, "symmetry": "Ag", "relative_intensity": null, "raman_active": true, "kinetic_energy": "F 97%", "motion": "stretches Sb–F antisymmetrically"}, {"frequency_cm-1": 381, "symmetry": "Bg", "relative_intensity": null, "raman_active": true, "kinetic_energy": "F 87%", "motion": "stretches Sb–F antisymmetrically"}, {"frequency_cm-1": 389, "symmetry": "Au (∥ b)", "relative_intensity": 35, "raman_active": false, "kinetic_energy": "F 93%", "motion": "stretches Sb–F antisymmetrically"}, {"frequency_cm-1": 393, "symmetry": "Ag", "relative_intensity": null, "raman_active": true, "kinetic_energy": "F 96%"}, {"frequency_cm-1": 404, "symmetry": "Bg", "relative_intensity": null, "raman_active": true, "kinetic_energy": "F 100%", "motion": "stretches Sb–F antisymmetrically"}, {"frequency_cm-1": 404, "symmetry": "Ag", "relative_intensity": null, "raman_active": true, "kinetic_energy": "F 99%", "motion": "stretches Sb–F antisymmetrically"}, {"frequency_cm-1": 420, "symmetry": "Bu (⊥ b)", "relative_intensity": 0, "raman_active": false, "kinetic_energy": "F 98%"}, {"frequency_cm-1": 431, "symmetry": "Bg", "relative_intensity": null, "raman_active": true, "kinetic_energy": "F 99%", "motion": "stretches Sb–F"}, {"frequency_cm-1": 437, "symmetry": "Au (∥ b)", "relative_intensity": 0, "raman_active": false, "kinetic_energy": "F 98%", "motion": "stretches Sb–F"}, {"frequency_cm-1": 447, "symmetry": "Ag", "relative_intensity": null, "raman_active": true, "kinetic_energy": "F 99%", "motion": "stretches Sb–F antisymmetrically"}, {"frequency_cm-1": 462, "symmetry": "Bu (⊥ b)", "relative_intensity": 15, "raman_active": false, "kinetic_energy": "F 84%", "motion": "stretches Sb–F antisymmetrically"}, {"frequency_cm-1": 490, "symmetry": "Bg", "relative_intensity": null, "raman_active": true, "kinetic_energy": "F 84%, Sb 16%", "motion": "stretches Sb–F antisymmetrically"}, {"frequency_cm-1": 516, "symmetry": "Bu (⊥ b)", "relative_intensity": 23, "raman_active": false, "kinetic_energy": "F 88%", "motion": "stretches Sb–F"}, {"frequency_cm-1": 517, "symmetry": "Ag", "relative_intensity": null, "raman_active": true, "kinetic_energy": "F 91%", "motion": "stretches Sb–F"}, {"frequency_cm-1": 528, "symmetry": "Au (∥ b)", "relative_intensity": 0, "raman_active": false, "kinetic_energy": "F 87%", "motion": "stretches Sb–F"}, {"frequency_cm-1": 535, "symmetry": "Bg", "relative_intensity": null, "raman_active": true, "kinetic_energy": "F 87%", "motion": "stretches Sb–F"}]}, "ground_state": {"method": "r²SCAN", "program": "dft", "energy_above_hull_meV_per_atom": 14, "magnetic_order": "none"}, "notes_on_the_results": {"notes": ["The Born charges, as means over directions and each element's atoms, are 2.58 for Ca, 3.69 for Sb and −1.25 for F. A line's dipole needn't follow from the mean Born charges, since their principal values run from −2.26 to −0.64 for F.", "The remaining notes are on the crystal's structure and ground state.", "The crystal's relaxation moved far from the starting structure.", "Started from a learned potential's guess instead, DFT relaxes the crystal into another form, with space group Cmcm and 13.82 Å³ per atom, which is 3 meV per atom lower."]}, "run_times": {"this_property": ["r²SCAN DFPT Γ-point phonons, permittivity and Born charges with their ground state (28 atoms, 36 k-points, further k-points of its own for the field's response): 4.3 min on 16 vCPUs (Intel Xeon)."]}}